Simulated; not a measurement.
{"fragment": "SiN(C(CH3)(NCH(CH3)2))(CH(CH3)2)", "formula": "SiC8H17N2", "face": "CoSi₂(110)", "about": "Part of a network of reactions for the thermal atomic layer deposition of CoSi2 on itself. The slab was cut from the crystal at rev-vdW-DF2's lattice (a = 5.349 Å), and is 7.6 Å thick, with its lowest 60% of atoms held and Co and Si outermost. In rev-vdW-DF2 its surface energy is 16% above that of the lowest face that was tried, (111), at chemical potentials midway between those of the film's equilibria with its two neighbouring solids. In rev-vdW-DF2's tests of this slab with Cl, CO and an adatom, a finer k-mesh than the energies' moved an energy of adsorption by up to 0.03 eV (1.8%), a wider cell (where the site was the same) by 0.02 eV (1.3%), and more held layers by 0.03 eV (1.8%), where the percentages are of those energies' mean size.", "method": "Plane-wave PAW DFT. rev-vdW-DF2 made the structures and vibrations, from starts that learned potentials proposed, and r²SCAN+rVV10, optB88-vdW and RPBE are single points on those structures. optB88-vdW is close kin to rev-vdW-DF2, so their agreement shows little, and RPBE has no dispersion, so it binds large fragments too weakly. A star marks what is adsorbed. Each fragment is alone in its cell on a clean face, where a film that grows is crowded and rough. Energies are electronic, with no zero-point energy unless they say so. The slab is Co40Si80, with its lowest 72 atoms held, in a cell of 1.62 nm² by 27.5 Å, with a dipole correction. Its k-mesh is 2×2 shifted for structures and 2×2 shifted for energies, which are extrapolated from a Gaussian smearing of 0.2 eV. Each energy had a search for lower electronic states. rev-vdW-DF2's also tested for a magnet, and the other methods have spin only where it found one. Free molecules and solids were relaxed in rev-vdW-DF2 too, in cells and meshes of their own, and each method has one cutoff for them and the slab. Atoms count as bonded within 1.22 times the sum of their covalent radii plus 0.1 Å, and hollows of different stacking aren't told apart. Wavenumbers are with the slab held still, so by the reduced mass the stretch of a bond to one of its atoms is too low, by up to about half where that atom is much the lighter.", "search": "The learned potential PET-MAD relaxed 112 starts, which were made by docking it at random sites. It then tried 96 changes to the lowest. Another learned potential relaxed 144 more starts. DFT relaxed 4 of the proposed structures.", "known_errors": ["Against 9 binding energies of H, O and small molecules on Ru, Rh and Ir, derived from measurements, the mean absolute error was 0.33 eV (29% of the mean size) in rev-vdW-DF2, 0.49 (43%) in r²SCAN+rVV10, 0.33 (29%) in optB88-vdW and 0.29 (25%) in RPBE. In rev-vdW-DF2, all of them were too strong. RPBE's error is mostly that of NH₃ and two alkanes, which it binds too weakly or not at all. In rev-vdW-DF2, 7 differences between them of over 0.2 eV (0.61 on average) were 25% off, and 100% had the right sign. So rev-vdW-DF2 missed our pass mark (0.2 eV and 25%, with differences under 50% off and 85% right in sign). Trends between faces are barely tested. No measured case had a halogen, a precursor or a large ligand, or was on Mo or a compound.", "A random 75 early fragments were searched again, about three times as hard and from another seed. In rev-vdW-DF2 that found a state over 0.1 eV lower (3% of a mean formation energy) in 6 of them, by at most 0.8 eV. The larger ones among them had had about 50 to 65 starts on PET-MAD, where later ones have 112."], "first_starts_that_became_something_else_on_PET-MAD": {"[CH3][CH]([CH3])[N]1[Si]2[N]([CH]([CH3])[CH3])[C]12[CH3]*": 16, "cyclo[C(CH3)N(CH(CH3)2)SiN(CH(CH3)2)]*": 5, "iPr-amd* + Si*": 5, "cyclo[C(CH3)(NCH(CH3)2)N(CH(CH3)2)Si]*": 1}, "formation_energy_eV": {"reaction": "8 CH4(g) + 2 NH3(g) + SiH4(g) → SiN(C(CH3)(NCH(CH3)2))(CH(CH3)2)* + 12.5 H2(g)", "rev-vdW-DF2": 4.51, "r²SCAN+rVV10": 5.19, "optB88-vdW": 4.51, "RPBE": 7.79, "range": "3.28 eV, 60% of their mean size (0.68 eV without RPBE)", "signs": "agree"}, "in_rev-vdW-DF2": {"bonded": "N to 1 Co; Si to 2 Co and 4 Si", "bonds_to_the_slab_Å": {"N6–Co(s)": [2.03], "Si18–Co(s)": [2.41, 2.49], "Si18–Si(s)": [2.6, 2.61, 2.61, 2.62]}, "own_bonds_Å": {"C1–C5": 1.51, "C5–N6": 1.32, "N6–C7": 1.5, "C7–C9": 1.53, "C7–C13": 1.53, "C5–N17": 1.38, "N17–Si18": 1.79, "N17–C19": 1.49, "C19–C21": 1.53, "C19–C25": 1.53}, "bader_charge_e": 0.15, "bader_charges_e": {"C1": 0.02, "C5": 0.99, "N6": -1.09, "C7": 0.31, "C9": 0.01, "C13": 0.02, "N17": -1.41, "Si18": 0.85, "C19": 0.34, "C21": 0.02, "C25": 0.01}, "work_function_eV": {"clean": 5.1, "with_it": 3.91}, "d_band_centre_of_the_bonded_atoms_when_clean_eV": -1.15, "largest_move_of_a_slab_atom_Å": 0.51, "wavenumbers_cm-1": "35 48 58 67 96 123 132 144 156 163 186 200 208 226 229 251 284 301 323 337 390 409 419 448 470 497 552 589 693 772 859 862 898 900 908 929 930 992 1008 1033 1101 1111 1116 1136 1152 1163 1300 1305 1312 1337 1344 1349 1350 1359 1368 1372 1418 1420 1425 1427 1430 1439 1444 1448 1452 1464 1517 2890 2934 2937 2938 2946 2959 2974 2993 3002 3003 3010 3012 3012 3015 3017 3020 3161", "poses_and_their_eV_above_it_on_the_structures_mesh": [["N to 1 Co; Si to 2 Co and 4 Si", 0.0], ["N to 1 Co; Si to 2 Co and 4 Si", 0.04], ["N to 1 Co; Si to 2 Co and 4 Si", 0.22], ["N to 1 Si; Si to 2 Co and 4 Si", 0.29]], "structure_Å": "C1 0.00 0.00 4.73; H2 -0.88 -0.47 5.19; H3 0.12 0.99 5.19; H4 0.87 -0.60 5.00; C5 -0.18 0.12 3.24; N6 0.61 -0.48 2.36; C7 1.75 -1.34 2.82; H8 2.19 -1.68 1.87; C9 2.88 -0.58 3.51; H10 3.79 -1.20 3.47; H11 3.10 0.35 2.98; H12 2.69 -0.34 4.57; C13 1.31 -2.63 3.53; H14 0.48 -3.11 2.98; H15 2.16 -3.34 3.53; H16 1.00 -2.49 4.57; N17 -1.25 0.88 2.81; Si18 -1.51 1.02 1.05; C19 -2.02 1.70 3.78; H20 -1.97 1.20 4.75; C21 -1.41 3.10 3.92; H22 -1.50 3.66 2.97; H23 -0.34 3.05 4.17; H24 -1.93 3.67 4.70; C25 -3.50 1.77 3.42; H26 -4.05 2.27 4.23; H27 -3.68 2.37 2.50; H28 -3.93 0.77 3.27; Co(s) 0.38 -0.32 0.35; Co(s) -3.38 2.33 0.06; Si(s) -3.71 0.02 0.02; Si(s) -1.32 3.41 0.01; Si(s) -1.67 -1.37 -0.01; Si(s) 0.68 1.96 -0.01"}, "run_times": ["a search for a fragment's poses with the learned potential PET-MAD (148 atoms): 1,560 s on 16 vCPUs (Intel Xeon).", "relaxations with a learned potential, and not DFT (148 atoms): 34 s on one shared H100.", "rev-vdW-DF2 relaxation of a slab, 5 runs (120 to 148 atoms): 55 to 1,153 s each on 16 vCPUs (AMD EPYC, Intel Xeon).", "rev-vdW-DF2 single point on a slab, with a search for lower electronic states, 3 runs (120 to 148 atoms): 70 to 514 s each on 16 vCPUs (AMD EPYC, Intel Xeon).", "r²SCAN+rVV10 single point on a slab, with a search for lower electronic states, 2 runs (120 to 148 atoms): 239 to 292 s each on 16 vCPUs (AMD EPYC).", "optB88-vdW single point on a slab, with a search for lower electronic states, 2 runs (120 to 148 atoms): 33 to 88 s each on 16 vCPUs (AMD EPYC).", "RPBE single point on a slab, with a search for lower electronic states, 2 runs (120 to 148 atoms): 49 to 69 s each on 16 vCPUs (AMD EPYC, Intel Xeon).", "rev-vdW-DF2 force constants of an adsorbate by finite differences in the DFT code, 5 runs (148 atoms): 946 to 2,893 s each on 16 vCPUs (AMD EPYC, Intel Xeon)."]}